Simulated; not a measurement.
{"formula": "Y6PtBi2", "space_group": "P-62m", "property": "electric field gradients and quadrupole couplings", "method": {"name": "r²SCAN+rVV10", "program": "dft", "known_error": "These runs use the DFT code's usual PAW data, as the ground state did."}, "notes": ["Spin–orbit coupling is left out, which can move the gradients at and beside Pt and Bi. In our tests it moved some heavy elements' by next to nothing, and Bi's in Bi₂Se₃ by over half.", "We haven't compared a gradient at Pt with measurement, so the known error doesn't cover it.", "The gradients are those of the magnetic state, whose order, uneven filling of the orbitals or slight distortion can give a site a gradient or an asymmetry that the structure's symmetry forbids. Where it makes a site's atoms differ, the largest is given. An NQR line leaves out the hyperfine field of that order, which would split it.", "The remaining notes are on the crystal's structure and ground state.", "r²SCAN+rVV10 can give a metal moments that are too large, or that the real one lacks, and can choose the wrong order."], "caution": "Some of these results are doubtful; see the notes after them.", "values": {"sites": {"Y1": {"Vzz_1e21_V_per_m2": -2.97, "asymmetry": 0.67}, "Y2": {"Vzz_1e21_V_per_m2": 4.19, "asymmetry": 0.91}, "Pt": {"Vzz_1e21_V_per_m2": 28.0, "asymmetry": 0.0}, "Bi": {"Vzz_1e21_V_per_m2": -7.32, "asymmetry": 0.0, "Vzz_axis": "along c", "isotope": "209Bi", "quadrupole_coupling_size_MHz": 74.7, "highest_NQR_line_MHz": 12.5}}}, "structure": {"cell": {"a": 8.399, "c": 4.147}, "sites": [["Y", "3f", 0.3996, 0, 0], ["Y", "3g", 0.76, 0, 0.5], ["Pt", "1a", 0, 0, 0], ["Bi", "2d", "1/3", "2/3", 0.5]], "relaxed_in": "r²SCAN+rVV10", "starting_structure": "a calculated one from the Alexandria database"}, "ground_state": {"method": "r²SCAN+rVV10", "program": "dft", "energy_above_hull_meV_per_atom": 9, "magnetic_order": "ferromagnetic"}, "notes_on_the_results": {"notes": ["The gradients are for atoms at rest. Vzz is the tensor's principal value of largest size. A coupling is the size of eQVzz/h, for the isotope's tabulated quadrupole moment Q (Stone, IAEA, INDC(NDS)-0833, 2021, and for Bi arXiv:2503.19488). A site's number counts its element's sites in the structure's order.", "By Löwdin's projections in the DFT code, Bi's p orbital along the axis of Vzz holds 1.31 electrons, and the two across it 1.30 each on average. These counts move charge from anions to cations, so they compare only between sites with like neighbours, and to about 0.03 electron. In our tests an imbalance of under 0.2 electron followed the gradient poorly.", "The gradient at Pt is what is left of large parts that cancel.", "At Y1, Y2 and Pt, a coarser mesh of k-points may change the gradient by up to a quarter, or by 0.04 × 10²¹ V/m² where it is small.", "Where the asymmetry is near 1, Vzz's sign and axis say little."]}, "run_times": {"this_property": ["r²SCAN+rVV10 single point with electric field gradients (9 atoms, 2,000 k-points, spin-polarised): 4.5 min on 16 vCPUs (Intel Xeon).", "r²SCAN+rVV10 single point with electric field gradients on a coarser k-mesh as a check (9 atoms, 960 k-points, spin-polarised): 3.6 min on 4 vCPUs (Intel Xeon).", "r²SCAN+rVV10 single point (9 atoms, 432 k-points, spin-polarised): 59 s on 16 vCPUs (AMD EPYC).", "Together these used 1.7 vCPU-hours."]}}